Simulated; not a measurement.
{"step": "Al(CH3)3I* → Al(CH3)3* + I*", "face": "θ-CuAl₂(101)", "about": "Part of a network of reactions for the thermal atomic layer deposition of CuAl2 on itself. The slab was cut from the crystal at rev-vdW-DF2's lattice (a = 6.044, c = 4.870 Å), and is 6.3 Å thick, with its lowest 42% of atoms held and Al and Cu outermost. In rev-vdW-DF2 its surface energy is 20% above that of the lowest face that was tried, (001), at chemical potentials midway between those of the film's equilibria with its two neighbouring solids. In rev-vdW-DF2's tests of this slab with Cl, CO and an adatom, a finer k-mesh than the energies' moved an energy of adsorption by up to 0.03 eV (2.5%), a wider cell (where the site was the same) by 0.01 eV (1.1%), and more held layers by 0.11 eV (10.4%), where the percentages are of those energies' mean size. By rev-vdW-DF2's static energies this ending would take up more Al even at the film's Al-poor limit, so a lone fragment here binds to a face that would probably be partly covered. The film is taken to be this form of the crystal, though it may grow in another, or be amorphous.", "method": "Plane-wave PAW DFT in our DFT code. rev-vdW-DF2 made the structures and vibrations, from starts that learned potentials proposed, and r²SCAN+rVV10, optB88-vdW and RPBE are single points on those structures. optB88-vdW is close kin to rev-vdW-DF2, so their agreement shows little, and RPBE has no dispersion, so it binds large fragments too weakly. A star marks what is adsorbed. Each fragment is alone in its cell on a clean face, where a film that grows is crowded and rough. Energies are electronic, with no zero-point energy unless they say so. The slab is Al48Cu24, with its lowest 30 atoms held, in a cell of 1.41 nm² by 25 Å, with a dipole correction. Its k-mesh is 2×2 shifted for structures and 3×3 shifted for energies, which are extrapolated from a Gaussian smearing of 0.2 eV. Each energy had a search for lower electronic states. rev-vdW-DF2's also tested for a magnet, and the other methods have spin only where it found one. Wavenumbers are with the slab held still, so by the reduced mass the stretch of a bond to one of its atoms is too low, by up to about half where that atom is much the lighter. Reactants and products are each at their lowest found, and apart, from runs that aren't among those timed here. For a metal complex that any cycle doses, a whole silane, H2, O2, O3 and N2O, that is only among the forms in which it lands from the gas. Atoms count as bonded within 1.22 times the sum of their covalent radii plus 0.1 Å, and hollows of different stacking aren't told apart.", "search": "The learned potential PET-MAD began 18 scans and 40 guesses with the bonds half made, and refined the lowest, which it also tried at 24 other places. Another learned potential climbed from 32 copies of the lowest tops. DFT tried 4 of the lowest paths, and a lower one may exist. Moves between sites and conformers are taken to be faster than the step. One calculator jumped between all these structures, which is the likely cause of any warning on its trajectory's energy.", "known_errors": ["Against 15 barriers of small molecules on Ru, Rh, Ir and NiAl, derived from measurements (three are those of functionals that match molecular beams, one of them RPBE), the mean absolute error was 0.41 eV (46% of the mean size) in rev-vdW-DF2, 0.50 (55%) in r²SCAN+rVV10, 0.35 (39%) in optB88-vdW and 0.16 (18%) in RPBE. On average rev-vdW-DF2 put the 7 from the gas 0.56 eV (77%) too low, the 5 splittings on the surface 0.29 eV (31%) too low and the 3 recombinations 0.28 eV (22%) too high. In rev-vdW-DF2, 29 differences between them of over 0.2 eV (0.87 on average) were 58% off, and 86% had the right sign. So rev-vdW-DF2 missed our pass mark (0.2 eV and 25%, with differences under 50% off and 85% right in sign). RPBE met it. Trends between faces are barely tested. No measured case had a halogen, a precursor or a large ligand, or was on Mo or a silicide.", "In all 26 whole reactions that were checked against tabulated enthalpies (of metal halides, carbonyls and RuO₄), all four methods put the way from the gaseous precursor to the film too far uphill, by a mean 1.6 to 1.9 eV a molecule (47% to 57% of the mean size). Their spread doesn't show this error, and how it's shared among the steps is unknown.", "A random 162 steps were searched again on PET-MAD alone, about three times as hard and from another seed. In rev-vdW-DF2 its top was over 0.1 eV lower (about 14% of a typical barrier) in 24, and that much higher in 11. Only 10 of the lower ones were converged saddles that lead to the products, and those were at most 0.5 eV lower.", "As a test of the program alone, VASP made r²SCAN+rVV10 single points on the same structures for 1099 steps of smaller fragments without spin. Its barriers differed from our DFT code's by a mean 0.004 eV (0.6% of their mean size), and by at most 0.03."], "outcome": "On the lowest proposed path DFT couldn't converge this step's saddle, so the barrier is only an estimate, which may be too high or too low. The top is no stationary point: DFT relaxed it with its reacting coordinates held where PET-MAD's path was highest, and with springs on any other bond within the adsorbate that was about to part. ", "reaction_energy_eV": {"rev-vdW-DF2": -0.38, "r²SCAN+rVV10": -0.55, "optB88-vdW": -0.33, "RPBE": -0.2, "range": "0.35 eV, 96% of their mean size (0.22 eV without RPBE)", "signs": "agree"}, "in_rev-vdW-DF2": {"apart": {"Al(CH3)3I*": "I to 1 Al and 1 Cu", "Al(CH3)3*": "Al to 1 Al and 1 Cu; C to 1 Al", "I*": "I to 1 Al and 1 Cu"}, "at_the_top": {"bonds_to_the_slab_Å": {"I14–Al(s)": [2.63], "I14–Cu(s)": [2.79]}, "own_bonds_Å": {"Al1–C2": 1.96, "Al1–C6": 1.98, "Al1–C10": 1.97}, "bader_charge_e": -0.66, "bader_charges_e": {"Al1": 2.24, "C2": -0.73, "C6": -0.73, "C10": -0.73, "I14": -0.59}, "work_function_eV": {"clean": 4.6, "with_it": 4.6}, "d_band_centre_of_the_bonded_atoms_when_clean_eV": -3.3, "largest_move_of_a_slab_atom_Å": 0.2, "wavenumbers_cm-1": "26i 22 31 31 43 54 75 82 105 110 118 145 168 175 179 500 536 549 574 620 631 684 723 733 1154 1173 1182 1383 1386 1390 1394 1401 1407 2896 2907 2917 2963 2969 2978 2981 2983 3012", "structure_Å": "Al1 0.00 0.00 3.64; C2 0.63 -1.17 5.09; H3 0.13 -0.88 6.03; H4 1.71 -1.08 5.27; H5 0.40 -2.23 4.92; C6 -1.73 -0.44 2.80; H7 -2.53 -0.41 3.56; H8 -1.74 -1.46 2.39; H9 -2.02 0.26 1.99; C10 0.90 1.72 3.31; H11 1.76 1.61 2.62; H12 1.30 2.15 4.24; H13 0.23 2.47 2.85; I14 2.70 -2.38 2.16; Cu(s) 3.44 -3.55 -0.26; Al(s) 2.00 -1.26 -0.12"}}, "run_times": ["a search for a fragment's poses with the learned potential PET-MAD (86 atoms): 1,007 s on 16 vCPUs (Intel Xeon).", "a search for a step's saddles with the learned potential PET-MAD (86 atoms): 858 s on 16 vCPUs (AMD EPYC).", "rev-vdW-DF2 search for a saddle and its ends in our DFT code, with the learned potential PET-MAD choosing the steps (86 atoms): 1,956 s on 16 vCPUs (Intel Xeon).", "rev-vdW-DF2 relaxation of a slab in our DFT code (72 atoms): 53 s on 16 vCPUs (Intel Xeon).", "rev-vdW-DF2 single point on a slab in our DFT code, with a search for lower electronic states, 3 runs (72 to 86 atoms): 18 to 324 s each on 16 vCPUs (AMD EPYC, Intel Xeon).", "r²SCAN+rVV10 single point on a slab in our DFT code, with a search for lower electronic states, 2 runs (72 to 86 atoms): 187 to 322 s each on 16 vCPUs (Intel Xeon).", "optB88-vdW single point on a slab in our DFT code, with a search for lower electronic states, 2 runs (72 to 86 atoms): 32 to 70 s each on 16 vCPUs (Intel Xeon).", "RPBE single point on a slab in our DFT code, with a search for lower electronic states, 2 runs (72 to 86 atoms): 27 to 66 s each on 16 vCPUs (AMD EPYC).", "searches for saddles and their ends with a learned potential, and not DFT (86 atoms): 20 s on one shared H100.", "rev-vdW-DF2 force constants of an adsorbate by finite differences in our DFT code, 3 runs (86 atoms): 474 to 845 s each on 16 vCPUs (AMD EPYC, Intel Xeon)."]}